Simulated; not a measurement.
{"formula": "Ca3Cu2Sn3", "space_group": "Cmcm", "property": "Bader charges", "method": {"name": "r²SCAN, with Bader's analysis of the density", "program": "our DFT code", "known_error": "In our tests on over 100 crystals, our DFT code's and VASP's mean charges of an element differed by 0.01 e in the median, and by about 0.3 e at most, in perchlorates, where our DFT code's match a calculation with all the electrons."}, "notes": ["Sites are numbered by element in the order of the structure's list, and are given only where an element's atoms differ by 0.05 e or more.", "A Bader charge is not an oxidation state: in a salt it's usually smaller, and in an alloy it also counts how the atoms share the space.", "Our own script averages the atoms' charges, and gives any maximum of the density on a bond between two like atoms of a non-metal or metalloid to those atoms.", "Electrons between the atoms, as in an electride, count as an atom's unless the density has a maximum there.", "The values leave out spin–orbit coupling."], "structure": {"cell": {"a": 4.537, "b": 11.067, "c": 15.338}, "sites": [["Ca", "4c", 0, 0.1332, 0.25], ["Ca", "8f", 0, 0.414, 0.1105], ["Cu", "8f", 0, 0.2906, 0.6006], ["Sn", "4c", 0, 0.836, 0.25], ["Sn", "8f", 0, 0.1256, 0.038]], "relaxed_in": "r²SCAN", "starting_structure": "a calculated one from the Alexandria database"}, "values": {"mean_charges_e": {"Ca": 1.36, "Cu": -0.6, "Sn": -0.97}, "charges_of_unlike_sites_e": {"Sn1": -1.49, "Sn2": -0.7}, "mean_basin_volumes_Å3": {"Ca": 15.1, "Cu": 21.2, "Sn": 34.9}}, "ground_state": {"method": "r²SCAN", "program": "our DFT code", "energy_above_hull_meV_per_atom": 14, "magnetic_order": "none"}, "run_times": {"this_property": ["Our DFT code, r²SCAN single point with Bader charges (16 atoms, 288 k-points): 22 s on 16 vCPUs (AMD EPYC)."]}}